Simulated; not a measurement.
{"formula": "Ba2Sr2Sb3", "space_group": "C2/m", "property": "Mössbauer parameters", "of": {"nucleus": "121Sb"}, "method": {"name": "r²SCAN+rVV10", "program": "dft", "known_error": "In our tests its isomer shifts missed 16 measured ones by 0.5 mm/s on average, and its quadrupole couplings missed 83 measured ones of various elements, three of them Sb's, by 10% in the median."}, "notes": ["The parameters are for atoms at rest. Velocities are for the γ ray of 37.13 keV. The coupling is eQVzz, for the ground level's tabulated quadrupole moment Q of −543 mb (Stone, IAEA, INDC(NDS)-0833, 2021). A site's number counts its element's sites in the structure's order.", "The isomer shift is against InSb, from the density at the nucleus by a straight line that is fitted to the measured shifts of 16 sites. In our tests that line put InSb itself at +0.47 mm/s, and not at zero. How well it ranks similar crystals hasn't been tested.", "Spin–orbit coupling is left out, which can move the gradients at and beside Sb. In our tests it moved some heavy elements' by next to nothing, and Bi's in Bi₂Se₃ by over half.", "Where the asymmetry is near 1, the signs and Vzz's axis say little.", "The remaining notes are on the crystal's structure and ground state.", "Without spin–orbit coupling, a narrow gap in r²SCAN+rVV10 of a compound of Sb, Te, Hg or Tl can be too wide as well as too narrow."], "values": {"sites": {"Sb1": {"isomer_shift_mm_per_s": 1.26, "quadrupole_coupling_mm_per_s": -1.91, "Vzz_1e21_V_per_m2": 4.35, "asymmetry": 0.12, "Vzz_axis": "at 66° to its shortest bond (to Sr)"}, "Sb2": {"isomer_shift_mm_per_s": 1.34, "quadrupole_coupling_mm_per_s": -2.82, "Vzz_1e21_V_per_m2": 6.42, "asymmetry": 0.83, "Vzz_axis": "at 55° to its shortest bond (to Sr)"}, "Sb3": {"isomer_shift_mm_per_s": 0.43, "quadrupole_coupling_mm_per_s": -16.45, "Vzz_1e21_V_per_m2": 37.5, "asymmetry": 0.06, "Vzz_axis": "towards a neighbouring Sb"}}, "mean_isomer_shift_mm_per_s": 1.01}, "structure": {"cell": {"a": 18.053, "b": 5.35, "c": 14.341, "beta": 124.97}, "sites": [["Ba", "4i", 0.062, 0, 0.2962], ["Ba", "4i", 0.15, 0, 0.0379], ["Sr", "4i", 0.2472, 0, 0.647], ["Sr", "4i", 0.4172, 0, 0.3307], ["Sb", "4i", 0.1779, 0, 0.8166], ["Sb", "4i", 0.3564, 0, 0.5095], ["Sb", "4i", 0.4693, 0, 0.8831]], "relaxed_in": "r²SCAN+rVV10", "starting_structure": "a calculated one from the Open Quantum Materials Database"}, "ground_state": {"method": "r²SCAN+rVV10", "program": "dft", "energy_above_hull_meV_per_atom": 66, "magnetic_order": "none"}, "notes_on_the_results": {"notes": ["By Löwdin's projections, Sb1's valence shell holds 1.51 s and 4.05 p electrons, of which the p orbital along the axis of Vzz holds 1.32 electrons, and the two across it 1.36 each on average; Sb2's valence shell holds 1.48 s and 4.06 p electrons, of which the p orbital along the axis of Vzz holds 1.33 electrons, and the two across it 1.37 each on average; Sb3's valence shell holds 1.58 s and 3.78 p electrons, of which the p orbital along the axis of Vzz holds 0.96 electrons, and the two across it 1.41 each on average. These counts move charge from anions to cations, so they compare only between sites with like neighbours, and to about 0.03 electron. In our tests such counts followed large changes of a gradient, but not always those of about 10%. In a few test crystals an s electron was worth about −19 mm/s of shift, and a p electron +1."]}, "run_times": {"this_property": ["r²SCAN+rVV10 single point with electric field gradients (14 atoms, 81 k-points): 15 s on 16 vCPUs (AMD EPYC).", "r²SCAN+rVV10 single point (14 atoms, 81 k-points): 21 s on 16 vCPUs (AMD EPYC).", "Together these used 9.6 vCPU-minutes."]}}